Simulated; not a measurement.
{"formula": "Ge3O4", "space_group": "Pbam", "property": "spin–orbit splittings at the band edges", "method": {"name": "r²SCAN with spin–orbit coupling", "program": "dft", "known_error": "In our tests on 11 semiconductors with no atom heavier than tellurium, r²SCAN's split-off energies were typically 5% under the measured ones (in Carrier and Wei, arXiv:cond-mat/0403409), while its gaps are usually too narrow, and its spin splittings have had only one test against measurement (Sakano et al., arXiv:1205.3005)."}, "notes": ["The bands, and so the gap, were made self-consistent with spin–orbit coupling, with no atom moved.", "The crystal has an inversion, which with time reversal keeps every level twofold, so no band's spins are split.", "Coordinates of k are in the reciprocal axes of the conventional cell.", "The remaining notes are on the crystal's structure and ground state.", "The gap in r²SCAN is typically 20 to 30% too narrow, by our tests."], "caution": "The crystal's structure or ground state is in some doubt; see the notes after the results.", "structure": {"cell": {"a": 8.448, "b": 7.383, "c": 2.903}, "sites": [["Ge", "2a", 0, 0, 0], ["Ge", "4h", 0.1616, 0.3553, 0.5], ["O", "4g", 0.1638, 0.1777, 0], ["O", "4h", 0.1014, 0.8758, 0.5]], "relaxed_in": "r²SCAN", "starting_structure": "a guess, made by putting other elements into another crystal's structure, and relaxing or resizing it with learned potentials"}, "values": {"r²SCAN_gap_without_the_coupling_eV": 1.88, "r²SCAN_gap_with_the_coupling_eV": 1.88, "valence_top_at": "zone-boundary point k = (0, 0, 0.5)", "conduction_bottom_at": "near k = (0, 0.25, 0.5)", "valence_spin_splitting_meV": 0, "valence_spin_splitting_coefficient_α_eV_Å": 0, "conduction_spin_splitting_meV": 0, "conduction_spin_splitting_coefficient_α_eV_Å": 0}, "ground_state": {"method": "r²SCAN", "program": "dft", "energy_above_hull_meV_per_atom": 173, "magnetic_order": "none"}, "notes_on_the_results": {"notes": ["Without the coupling, neither edge is a threefold level that lies clear of the other bands, so no split-off energy is given.", "The remaining notes are on the crystal's structure and ground state.", "The crystal's relaxation moved far from the starting structure.", "Another structure of this formula, one built by analogy with a form of Pb₃O₄, in space group P4_2/mbc, lies 73 meV per atom below the crystal."]}, "run_times": {"this_property": ["r²SCAN+SOC single point with band energies (14 atoms, 60 k-points, with a search for the band edges over many further k-points): 10 s on 16 vCPUs (AMD EPYC)."]}}